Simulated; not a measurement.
{"formula": "Rb3KCu2Sb2", "space_group": "Pm", "property": "effective masses", "method": {"name": "r²SCAN+rVV10 without spin–orbit coupling or phonons, as the bare bands' conductivity masses, averaged over each edge's carriers at 300 K", "program": "The DFT code and BoltzTraP2 26.3.1", "known_error": "We have no test on bands as narrow as its holes', whose masses depend strongly on the functional, and whose real carriers often hop as small polarons, while in our tests the electrons' masses of 12 semiconductors were 8% off HSE06's."}, "notes": ["A carrier's mass is the harmonic mean over directions.", "The distance to the next band is the least at one k-point, among the states within 0.1 eV of the edge.", "Coordinates of k are in the reciprocal axes of the conventional cell.", "The remaining notes are on the crystal's structure and ground state.", "The gap in r²SCAN+rVV10 is typically 20 to 30% too narrow, by our tests."], "structure": {"cell": {"a": 6.459, "b": 6.411, "c": 6.972, "beta": 108.09}, "sites": [["Rb", "1a", 0, 0, 0], ["Rb", "1a", 0.3469, 0, 0.6776], ["Rb", "1b", 0.0503, 0.5, 0.3326], ["K", "1b", 0.7116, 0.5, 0.6551], ["Cu", "2c", 0.5239, 0.246, 0.1709], ["Sb", "1a", 0.7591, 0, 0.4209], ["Sb", "1b", 0.3034, 0.5, 0.9189]], "relaxed_in": "r²SCAN+rVV10", "starting_structure": "a calculated one from the Open Quantum Materials Database"}, "values": {"electron_mass_mₑ": 0.5, "electron_masses_by_direction_mₑ": {"along b": 0.3, "at 6° from [10−1]": 0.69, "at 2° from [101]": 0.77}, "electron_density_of_states_mass_mₑ": 0.52, "effective_density_of_conduction_states_at_300_K_per_cm3": 9.4e+18, "conduction_bottom_at": "Γ", "distance_to_the_next_conduction_band_eV": 0.24, "hole_mass_mₑ": 3.1, "hole_masses_by_direction_mₑ": {"at 9° from [101]": 2.6, "along b": 2.9, "at 14° from [10−1]": 4.4}, "hole_density_of_states_mass_mₑ": 4.1, "effective_density_of_valence_states_at_300_K_per_cm3": 2e+20, "valence_top_at": "zone-boundary point k = (0.5, 0, −0.5)", "distance_to_the_next_valence_band_eV": 0.32}, "ground_state": {"method": "r²SCAN+rVV10", "program": "dft", "energy_above_hull_meV_per_atom": 43, "magnetic_order": "none"}, "run_times": {"this_property": ["r²SCAN+rVV10 single point with band energies, 6 runs (8 atoms, 36 k-points): from 8 s (bands at 63 k-points) to 26 s (bands at 286 k-points) on 16 vCPUs, summing to 1.8 min.", "BoltzTraP2, band interpolation and Boltzmann transport (8 atoms, 6 bands, 743 irreducible k-points): 24 s on 4 vCPUs (AMD EPYC).", "Together these used 30 vCPU-minutes."]}}